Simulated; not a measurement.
{"series": "infrared bands: dissociative adsorption, as the crystal changes (reaction: GeH₄(g) → GeH₃* + H*; face: (001)-2×1; cover of the other sites: none; site: the two atoms of one dimer)", "what_changes": "the crystal", "about": "These values are gathered from the members' own records, and the series may have further members that aren't given here. A pair of members is compared in the methods that have both. The methods disagree on it if two put it in opposite orders, each by more than any stated margin, and it's otherwise too close to tell if one is within that margin. Signs are counted likewise. A percentage is null where the mean size is within the margin. Agreement between methods doesn't show that they're right.", "quantities": [{"quantity": "the harmonic wavenumber of the mean M–H stretch of MH₃, after the step, in cm⁻¹", "methods_and_checks": ["Plane-wave PAW DFT on slabs in VASP 6.6.1, with each method's force constants at its own minimum, for the atoms around the named group alone. In the quantity's name, M stands for an added group's central atom, A for one of the face's own atoms other than C, N, O or a chalcogen, and Hal for a halogen. A mean is over r²SCAN+rVV10's modes of that motion, by our code's assignment, whatever their phase or intensity, so neither it nor a highest mode need be where a member's band peaks. The other methods' modes are matched to those. Anharmonicity, which these values lack, lowers a stretch of H by about 4%, or more if it's hydrogen-bonded. Against 31 measured bands of groups on semiconductors, r²SCAN+rVV10's wavenumbers (with anharmonicity for stretches of H, and otherwise harmonic) are a median 0.6% off, or 12 cm⁻¹, with 12 too high. 30 are within 6%, and the worst is 7% off. Of 23 differences of 20 cm⁻¹ or more between like bands, 23 have the right sign, and their median error is 30%. That passed our marks, which were a median of 2.5%, nine in ten within 6%, four signs in five, and differences to 50%."], "members": [{"member": "Ge, at the two atoms of one dimer (bare Ge and bare Ge)", "note": "Here it's the mean Ge–H stretch of GeH₃ on Ge.", "r²SCAN+rVV10": 2128.0, "rev-vdW-DF2": 2043.0, "PBEsol": 2073.0}, {"member": "Si, at the two atoms of one dimer (bare Si and bare Si)", "note": "Here it's the mean Ge–H stretch of GeH₃ on Si.", "r²SCAN+rVV10": 2132.0, "rev-vdW-DF2": 2050.0, "PBEsol": 2079.0}, {"member": "Si₀.₂₅Ge₀.₇₅, at the two atoms of one dimer (bare Si and bare Si)", "note": "Here it's the mean Ge–H stretch of GeH₃ on Si.", "r²SCAN+rVV10": 2129.0, "rev-vdW-DF2": 2044.0, "PBEsol": 2075.0}, {"member": "Si₀.₅Ge₀.₅, at the two atoms of one dimer (bare Si and bare Si)", "note": "Here it's the mean Ge–H stretch of GeH₃ on Si.", "r²SCAN+rVV10": 2129.0, "rev-vdW-DF2": 2048.0, "PBEsol": 2077.0}, {"member": "Si₀.₇₅Ge₀.₂₅, at the two atoms of one dimer (bare Si and bare Si)", "note": "Here it's the mean Ge–H stretch of GeH₃ on Si.", "r²SCAN+rVV10": 2129.0, "rev-vdW-DF2": 2048.0, "PBEsol": 2075.0}], "agreement": {"margin": 10.0, "all methods": {"on_each_member's_sign": {"agree": 5, "disagree": 0}, "on_each_pair's_order": {"agree": 0, "disagree": 0, "too_close_to_tell": 10}}, "rev-vdW-DF2 against r²SCAN+rVV10": {"on_each_member's_sign": {"agree": 5, "disagree": 0}, "on_each_pair's_order": {"agree": 0, "disagree": 0, "too_close_to_tell": 10}, "mean_difference": -82.8, "mean_absolute_difference_as_percent_of_the_mean_size": 3.9, "mean_absolute_difference_in_changes_between_members_as_percent_of_their_mean_size": null}, "PBEsol against r²SCAN+rVV10": {"on_each_member's_sign": {"agree": 5, "disagree": 0}, "on_each_pair's_order": {"agree": 0, "disagree": 0, "too_close_to_tell": 10}, "mean_difference": -53.6, "mean_absolute_difference_as_percent_of_the_mean_size": 2.5, "mean_absolute_difference_in_changes_between_members_as_percent_of_their_mean_size": null}}}, {"quantity": "the harmonic wavenumber of the mean A–H stretch of AH, after the step, in cm⁻¹", "methods_and_checks": ["Plane-wave PAW DFT on slabs in VASP 6.6.1, with each method's force constants at its own minimum, for the atoms around the named group alone. In the quantity's name, M stands for an added group's central atom, A for one of the face's own atoms other than C, N, O or a chalcogen, and Hal for a halogen. A mean is over r²SCAN+rVV10's modes of that motion, by our code's assignment, whatever their phase or intensity, so neither it nor a highest mode need be where a member's band peaks. The other methods' modes are matched to those. Anharmonicity, which these values lack, lowers a stretch of H by about 4%, or more if it's hydrogen-bonded. Against 31 measured bands of groups on semiconductors, r²SCAN+rVV10's wavenumbers (with anharmonicity for stretches of H, and otherwise harmonic) are a median 0.6% off, or 12 cm⁻¹, with 12 too high. 30 are within 6%, and the worst is 7% off. Of 23 differences of 20 cm⁻¹ or more between like bands, 23 have the right sign, and their median error is 30%. That passed our marks, which were a median of 2.5%, nine in ten within 6%, four signs in five, and differences to 50%."], "members": [{"member": "Ge, at the two atoms of one dimer (bare Ge and bare Ge)", "note": "Here it's the mean Ge–H stretch of GeH on three Ge.", "r²SCAN+rVV10": 2044.0, "rev-vdW-DF2": 1938.0, "PBEsol": 1977.0}, {"member": "Si, at the two atoms of one dimer (bare Si and bare Si)", "note": "Here it's the mean Si–H stretch of SiH on three Si.", "r²SCAN+rVV10": 2158.0, "rev-vdW-DF2": 2076.0, "PBEsol": 2088.0}, {"member": "Si₀.₂₅Ge₀.₇₅, at the two atoms of one dimer (bare Si and bare Si)", "note": "Here it's the mean Si–H stretch of SiH on two Ge and Si.", "r²SCAN+rVV10": 2152.0, "rev-vdW-DF2": 2065.0, "PBEsol": 2083.0}, {"member": "Si₀.₅Ge₀.₅, at the two atoms of one dimer (bare Si and bare Si)", "note": "Here it's the mean Si–H stretch of SiH on two Ge and Si.", "r²SCAN+rVV10": 2156.0, "rev-vdW-DF2": 2070.0, "PBEsol": 2087.0}, {"member": "Si₀.₇₅Ge₀.₂₅, at the two atoms of one dimer (bare Si and bare Si)", "note": "Here it's the mean Si–H stretch of SiH on Ge and two Si.", "r²SCAN+rVV10": 2158.0, "rev-vdW-DF2": 2075.0, "PBEsol": 2087.0}], "agreement": {"margin": 10.0, "all methods": {"on_each_member's_sign": {"agree": 5, "disagree": 0}, "on_each_pair's_order": {"agree": 4, "disagree": 0, "too_close_to_tell": 6}}, "rev-vdW-DF2 against r²SCAN+rVV10": {"on_each_member's_sign": {"agree": 5, "disagree": 0}, "on_each_pair's_order": {"agree": 4, "disagree": 0, "too_close_to_tell": 6}, "mean_difference": -88.8, "mean_absolute_difference_as_percent_of_the_mean_size": 4.2, "mean_absolute_difference_in_changes_between_members_as_percent_of_their_mean_size": 22.2}, "PBEsol against r²SCAN+rVV10": {"on_each_member's_sign": {"agree": 5, "disagree": 0}, "on_each_pair's_order": {"agree": 4, "disagree": 0, "too_close_to_tell": 6}, "mean_difference": -69.2, "mean_absolute_difference_as_percent_of_the_mean_size": 3.2, "mean_absolute_difference_in_changes_between_members_as_percent_of_their_mean_size": 3.8}}}, {"quantity": "the harmonic wavenumber of the mean umbrella of MH₃, after the step, in cm⁻¹", "methods_and_checks": ["Plane-wave PAW DFT on slabs in VASP 6.6.1, with each method's force constants at its own minimum, for the atoms around the named group alone. In the quantity's name, M stands for an added group's central atom, A for one of the face's own atoms other than C, N, O or a chalcogen, and Hal for a halogen. A mean is over r²SCAN+rVV10's modes of that motion, by our code's assignment, whatever their phase or intensity, so neither it nor a highest mode need be where a member's band peaks. The other methods' modes are matched to those. Anharmonicity, which these values lack, lowers a stretch of H by about 4%, or more if it's hydrogen-bonded. Against 31 measured bands of groups on semiconductors, r²SCAN+rVV10's wavenumbers (with anharmonicity for stretches of H, and otherwise harmonic) are a median 0.6% off, or 12 cm⁻¹, with 12 too high. 30 are within 6%, and the worst is 7% off. Of 23 differences of 20 cm⁻¹ or more between like bands, 23 have the right sign, and their median error is 30%. That passed our marks, which were a median of 2.5%, nine in ten within 6%, four signs in five, and differences to 50%."], "members": [{"member": "Ge, at the two atoms of one dimer (bare Ge and bare Ge)", "note": "Here it's the mean umbrella of GeH₃ on Ge.", "r²SCAN+rVV10": 765.0, "rev-vdW-DF2": 739.0, "PBEsol": 729.0}, {"member": "Si, at the two atoms of one dimer (bare Si and bare Si)", "note": "Here it's the mean umbrella of GeH₃ on Si.", "r²SCAN+rVV10": 770.0, "rev-vdW-DF2": 746.0, "PBEsol": 735.0}, {"member": "Si₀.₂₅Ge₀.₇₅, at the two atoms of one dimer (bare Si and bare Si)", "note": "Here it's the mean umbrella of GeH₃ on Si.", "r²SCAN+rVV10": 773.0, "rev-vdW-DF2": 747.0, "PBEsol": 737.0}, {"member": "Si₀.₅Ge₀.₅, at the two atoms of one dimer (bare Si and bare Si)", "note": "Here it's the mean umbrella of GeH₃ on Si.", "r²SCAN+rVV10": 773.0, "rev-vdW-DF2": 747.0, "PBEsol": 737.0}, {"member": "Si₀.₇₅Ge₀.₂₅, at the two atoms of one dimer (bare Si and bare Si)", "note": "Here it's the mean umbrella of GeH₃ on Si.", "r²SCAN+rVV10": 773.0, "rev-vdW-DF2": 745.0, "PBEsol": 736.0}], "agreement": {"margin": 10.0, "all methods": {"on_each_member's_sign": {"agree": 5, "disagree": 0}, "on_each_pair's_order": {"agree": 0, "disagree": 0, "too_close_to_tell": 10}}, "rev-vdW-DF2 against r²SCAN+rVV10": {"on_each_member's_sign": {"agree": 5, "disagree": 0}, "on_each_pair's_order": {"agree": 0, "disagree": 0, "too_close_to_tell": 10}, "mean_difference": -26.0, "mean_absolute_difference_as_percent_of_the_mean_size": 3.4, "mean_absolute_difference_in_changes_between_members_as_percent_of_their_mean_size": null}, "PBEsol against r²SCAN+rVV10": {"on_each_member's_sign": {"agree": 5, "disagree": 0}, "on_each_pair's_order": {"agree": 0, "disagree": 0, "too_close_to_tell": 10}, "mean_difference": -36.0, "mean_absolute_difference_as_percent_of_the_mean_size": 4.7, "mean_absolute_difference_in_changes_between_members_as_percent_of_their_mean_size": null}}}, {"quantity": "the harmonic wavenumber of the highest heavy-atom stretch of MH₃, after the step, in cm⁻¹", "methods_and_checks": ["Plane-wave PAW DFT on slabs in VASP 6.6.1, with each method's force constants at its own minimum, for the atoms around the named group alone. In the quantity's name, M stands for an added group's central atom, A for one of the face's own atoms other than C, N, O or a chalcogen, and Hal for a halogen. A mean is over r²SCAN+rVV10's modes of that motion, by our code's assignment, whatever their phase or intensity, so neither it nor a highest mode need be where a member's band peaks. The other methods' modes are matched to those. Anharmonicity, which these values lack, lowers a stretch of H by about 4%, or more if it's hydrogen-bonded. Against 31 measured bands of groups on semiconductors, r²SCAN+rVV10's wavenumbers (with anharmonicity for stretches of H, and otherwise harmonic) are a median 0.6% off, or 12 cm⁻¹, with 12 too high. 30 are within 6%, and the worst is 7% off. Of 23 differences of 20 cm⁻¹ or more between like bands, 23 have the right sign, and their median error is 30%. That passed our marks, which were a median of 2.5%, nine in ten within 6%, four signs in five, and differences to 50%."], "members": [{"member": "Si, at the two atoms of one dimer (bare Si and bare Si)", "note": "Here it's the highest heavy-atom stretch of GeH₃ on Si.", "r²SCAN+rVV10": 418.0, "rev-vdW-DF2": 404.0, "PBEsol": 408.0}, {"member": "Si₀.₂₅Ge₀.₇₅, at the two atoms of one dimer (bare Si and bare Si)", "note": "Here it's the highest heavy-atom stretch of GeH₃ on Si.", "r²SCAN+rVV10": 417.0, "rev-vdW-DF2": 402.0, "PBEsol": 404.0}, {"member": "Si₀.₅Ge₀.₅, at the two atoms of one dimer (bare Si and bare Si)", "note": "Here it's the highest heavy-atom stretch of GeH₃ on Si.", "r²SCAN+rVV10": 418.0, "rev-vdW-DF2": 403.0, "PBEsol": 406.0}, {"member": "Si₀.₇₅Ge₀.₂₅, at the two atoms of one dimer (bare Si and bare Si)", "note": "Here it's the highest heavy-atom stretch of GeH₃ on Si.", "r²SCAN+rVV10": 419.0, "rev-vdW-DF2": 404.0, "PBEsol": 408.0}], "agreement": {"margin": 10.0, "all methods": {"on_each_member's_sign": {"agree": 4, "disagree": 0}, "on_each_pair's_order": {"agree": 0, "disagree": 0, "too_close_to_tell": 6}}, "rev-vdW-DF2 against r²SCAN+rVV10": {"on_each_member's_sign": {"agree": 4, "disagree": 0}, "on_each_pair's_order": {"agree": 0, "disagree": 0, "too_close_to_tell": 6}, "mean_difference": -14.8, "mean_absolute_difference_as_percent_of_the_mean_size": 3.5, "mean_absolute_difference_in_changes_between_members_as_percent_of_their_mean_size": null}, "PBEsol against r²SCAN+rVV10": {"on_each_member's_sign": {"agree": 4, "disagree": 0}, "on_each_pair's_order": {"agree": 0, "disagree": 0, "too_close_to_tell": 6}, "mean_difference": -11.5, "mean_absolute_difference_as_percent_of_the_mean_size": 2.8, "mean_absolute_difference_in_changes_between_members_as_percent_of_their_mean_size": null}}}]}